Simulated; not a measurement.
{"formula": "Sn3GeS4", "space_group": "Pm", "property": "dielectric response", "method": {"name": "r²SCAN perturbation theory for the field, and r²SCAN+rVV10 finite displacements for the vibrations, at 0 K", "program": "dft", "known_error": "In our tests against measurements, in r²SCAN, electronic permittivities of main-group and closed-shell compounds were typically 4% too high (65 crystals), and static ones from 20 to 40 were 16% off (20, mostly measured at room temperature)."}, "notes": ["In our tests on crystals that have gaps under 1.5 eV and no Pb or Bi, the electronic permittivity was up to 40% off.", "The indices and the reflectance, at normal incidence, hold well below the gap and above the vibrations, and the polarisability is by Clausius and Mossotti's relation. A single permittivity is a mean over directions, and the single index and the reflectance follow from the mean electronic permittivity. The principal indices are listed lowest first, and the birefringence is their spread.", "Tensors have x along a and y in the plane of a and b, and a Born tensor is that of the atom at its site's listed position, with a row for each direction of the field. An element's sites are numbered in the structure's order.", "The listed frequencies are harmonic, at Γ and transverse, with each degenerate set given once. Stability away from Γ wasn't calculated.", "The static permittivity is for a cell that keeps its shape, so it leaves out any part from a piezoelectric strain.", "The values leave out spin–orbit coupling."], "caution": "Some of these results are doubtful; see the notes after them.", "values": {"static_permittivity": 26.4, "electronic_permittivity": 12.2, "ionic_permittivity": 14.2, "refractive_index": 3.49, "principal_refractive_indices": [3.344, 3.53, 3.603], "birefringence": 0.259, "reflectance_below_the_gap": 0.308, "electronic_polarisability_Å3_per_formula_unit": 35.6, "static_permittivity_tensor": [[22.1, 0, 2.1], [0, 30.7, 0], [2.1, 0, 26.5]], "electronic_permittivity_tensor": [[11.2, 0, 0.2], [0, 13.0, 0], [0.2, 0, 12.4]], "born_charges_e": [{"site": "Sn1", "mean": 3.56, "tensor": [[3.4, 0, 0.81], [0, 3.55, 0], [-0.1, 0, 3.72]]}, {"site": "Sn2", "mean": 3.52, "tensor": [[3.29, 0, -0.6], [0, 3.61, 0], [0.27, 0, 3.68]]}, {"site": "Sn3", "mean": 3.33, "tensor": [[3.19, 0, -0.53], [0, 3.57, 0], [0.3, 0, 3.24]]}, {"site": "Ge", "mean": 2.9, "tensor": [[1.89, 0, 0.91], [0, 3.54, 0], [0.09, 0, 3.26]]}, {"site": "S1", "mean": -3.25, "tensor": [[-2.35, 0, 0.44], [0, -3.84, 0], [0.52, 0, -3.55]]}, {"site": "S2", "mean": -3.49, "tensor": [[-3.26, 0, -0.8], [0, -3.72, 0], [-0.77, 0, -3.49]]}, {"site": "S3", "mean": -3.38, "tensor": [[-3.16, 0, 0.74], [0, -3.44, 0], [0.8, 0, -3.53]]}, {"site": "S4", "mean": -3.19, "tensor": [[-3.0, 0, -0.97], [0, -3.26, 0], [-1.11, 0, -3.33]]}], "infrared_active_frequencies_cm-1": [43, 49, 60, 65, 78, 80, 94, 105, 106, 173, 188, 191, 203, 213, 221, 222, 235, 245, 250, 258, 307], "permittivity_that_each_adds": [0.2, 0.0, 0.02, 0.0, 0.04, 0.16, 0.55, 0.03, 0.76, 5.27, 0.5, 3.11, 1.19, 0.09, 0.34, 0.02, 1.06, 0.35, 0.31, 0.19, 0.04], "other_optical_frequencies_cm-1": [], "highest_polar_longitudinal_frequency_cm-1": 314}, "structure": {"cell": {"a": 4.446, "b": 3.87, "c": 11.003, "beta": 90.12}, "sites": [["Sn", "1a", 0, 0, 0], ["Sn", "1a", 0.2444, 0, 0.4868], ["Sn", "1b", 0.4963, 0.5, 0.7304], ["Ge", "1b", 0.7311, 0.5, 0.2333], ["S", "1a", 0.3857, 0, 0.2534], ["S", "1a", 0.8876, 0, 0.7606], ["S", "1b", 0.3904, 0.5, 0.9632], ["S", "1b", 0.8531, 0.5, 0.4478]], "relaxed_in": "r²SCAN+rVV10", "starting_structure": "a calculated one from the Open Quantum Materials Database"}, "ground_state": {"method": "r²SCAN+rVV10", "program": "dft", "energy_above_hull_meV_per_atom": 15, "magnetic_order": "none"}, "notes_on_the_results": {"notes": ["Light that passes straight through the layers has indices of 3.350 and 3.603, which differ by 0.253. The least direct gap is only 1.33 eV in r²SCAN+rVV10, whose gaps are usually too narrow, so the electronic permittivity and the figures that grow with it may be too large. In our tests r²SCAN's ε∞ was 7% above measurement in GaAs, but 29% in Cu₂O, whose band edge has d states.", "For a field straight across the layers the static permittivity is 26.5. Of the 14.2 that the ions add to the mean permittivity, 5.27 comes from the vibration at 173 cm⁻¹ (kinetic energy 75% S and 16% Ge), 3.11 from that at 191 cm⁻¹ (81% S and 17% Sn) and 1.19 from that at 203 cm⁻¹ (72% S and 25% Sn). The lowest vibration that adds 0.1 or more is at 43 cm⁻¹ (73% Sn, 16% S and 11% Ge), and adds 0.20. The polar vibrations' mean frequency, weighted by what each adds and taken over inverse squares, is 151 cm⁻¹.", "The lowest optical vibration's kinetic energy is 73% Sn, 16% S and 11% Ge, and the highest one's 78% S and 12% Ge.", "The remaining notes are on the crystal's structure and ground state.", "At its size, the gap in r²SCAN+rVV10 is typically 20 to 40% too narrow, by our tests, and can be under half the real one."]}, "run_times": {"this_property": ["r²SCAN+rVV10 finite-difference Γ-point phonons with their ground state (8 atoms, 120 k-points): 88 s on 16 vCPUs (AMD EPYC).", "r²SCAN DFPT permittivity and Born charges with their ground state (8 atoms, 120 k-points, further k-points of its own for the field's response): 38 s on 16 vCPUs (AMD EPYC).", "Together these used 34 vCPU-minutes."]}}